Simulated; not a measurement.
{"formula": "MnPd3Pt", "space_group": "Cmcm", "property": "relaxed structure and formation energy", "method": {"name": "r²SCAN", "program": "dft", "known_error": "On magnetic metals in our tests, it missed measured formation enthalpies by 0.08 eV per atom and volumes by 2% on average. Its competing phases and elements may have used any of our builds. Put on one zero, their energies agreed within 0.13 meV per atom in nine of ten, but about one magnetic run in fifty ended in another state."}, "notes": ["A learned potential took the relaxation's first steps, and DFT finished it. No distortion of lower symmetry was looked for, except any that an order of spins or orbitals brings, so the crystal may be unstable against one.", "The values with spin–orbit coupling rest on a further run, with no atom moved and the spins started along c. All the others leave it out.", "The hull is built from a list of measured and predicted phases of these elements, in the same method. Most of those were relaxed by a learned potential and then loosely by DFT, which in a few left the potential's cell as it was.", "In our tests the cohesive energies of 22 transition metals missed by 0.4 eV per atom on average, and a compound carries its elements' errors in proportion.", "The states at the Fermi level are averaged over about 0.1 eV.", "A label such as Pd1 counts that element's sites, in the structure's order.", "The formation energy is relative to antiferromagnetic δ-Mn (lower in r²SCAN than its usual form), fcc Pd (ferromagnetic in r²SCAN, unlike the real metal; the moments lower that metal by about 10 meV per Pd atom) and fcc Pt.", "Our list of phases has no other structure of this formula, so none was compared.", "r²SCAN can give a metal moments that are too large, or that the real one lacks, and can choose the wrong order."], "values": {"formation_energy_eV_per_atom": -0.252, "energy_above_hull_meV_per_atom": 91, "cohesive_energy_eV_per_atom": 4.49, "band_gap_eV": 0.0, "states_at_fermi_level_per_eV_per_atom": 0.92, "unenhanced_sommerfeld_coefficient_mJ_per_K2_per_mol_of_atoms": 2.18, "density_g_per_cm3": 12.56, "volume_Å3_per_atom": 15.05, "magnetic_order": "antiferromagnetic", "kind_of_order_is_decided_in_this_method": true, "net_moment_μB_per_formula_unit": 0.0, "formation_energy_with_spin_orbit_eV_per_atom": -0.248, "band_gap_with_spin_orbit_eV": 0.0, "states_at_fermi_level_with_spin_orbit_per_eV_per_atom": 0.9, "dimensions_of_bonding": 3, "is_polar": false, "nearest_neighbours_Å": {"Mn–Pd": 2.52, "Mn–Pt": 2.55, "Pd–Pd": 2.68}, "neighbours": {"Mn": "10 Pd at 2.52 to 2.96 Å and 1 Pt at 2.55 Å", "Pd1": "4 Mn (2 at 2.52 and 2 at 2.70 Å), 1 Pt at 2.70 Å and 6 Pd (4 at 2.79 and 2 at 2.92 Å)", "Pd2": "6 Pd at 2.68 to 2.92 Å, 3 Mn (2 at 2.77 and 1 at 2.96 Å) and 4 Pt (2 at 2.83 and 2 at 2.89 Å)", "Pt": "1 Mn at 2.55 Å, 2 Pt at 2.70 Å and 9 Pd (1 at 2.70, 4 at 2.83 and 4 at 2.89 Å) [cuboctahedron]"}, "shortest_distances_of_other_pairs_Å": {"Mn–Mn": 3.71}, "lowest_mixture_of_other_formulas": [{"formula": "MnPd5", "space_group": "Cmmm", "share_of_atoms": 0.6, "formation_energy_eV_per_atom": -0.261, "structure_is_by_analogy": true}, {"formula": "MnPdPt2", "space_group": "P4/mmm", "share_of_atoms": 0.4, "formation_energy_eV_per_atom": -0.466, "structure_is_from": "Alexandria"}], "energy_above_that_mixture_meV_per_atom": 91}, "structure": {"cell": {"a": 4.199, "b": 13.287, "c": 5.395}, "sites": [["Mn", "4c", 0, 0.196, 0.25], ["Pd", "4c", 0, 0.8007, 0.25], ["Pd", "8f", 0, 0.3944, 0.5014], ["Pt", "4c", 0, 0.0039, 0.25]], "relaxed_in": "r²SCAN", "before_relaxation": {"source": "a calculated one from the Alexandria database", "space_group": "Cmcm", "cell": {"a": 4.23, "b": 13.322, "c": 5.453}, "sites": [["Mn", "4c", 0, 0.1967, 0.25], ["Pd", "4c", 0, 0.8015, 0.25], ["Pd", "8f", 0, 0.3935, 0.5018], ["Pt", "4c", 0, 0.0059, 0.25]]}}, "run_times": {"relaxation_and_ground_state": ["The learned potential PET-OMat, first guess at the structure, which DFT may not use (10 atoms): 12 s on 4 vCPUs (AMD EPYC).", "r²SCAN single point, 6 runs (10 atoms, spin-polarised): from 30 s (72 k-points) to 49 s (300 k-points, light settings) on 4 vCPUs (Intel Xeon), summing to 4.2 min.", "r²SCAN single point, 9 runs (spin-polarised): from 8 s (20 atoms, 120 k-points, light settings) to 65 s (20 atoms, 150 k-points, light settings) on 16 vCPUs, summing to 3.3 min.", "r²SCAN relaxation, 2 runs (10 atoms, spin-polarised): 33 s (240 k-points, 6 steps) and 57 s (576 k-points, 4 steps) on 16 vCPUs (Intel Xeon).", "r²SCAN single point with band energies (10 atoms, 576 k-points, bands at 256 k-points, spin-polarised): 48 s on 16 vCPUs (Intel Xeon).", "r²SCAN single point with density of states (10 atoms, 144 k-points, 1,152-point k-mesh for the density of states, spin-polarised): 26 s on 16 vCPUs (AMD EPYC).", "r²SCAN+SOC single point with density of states (10 atoms, 144 k-points, 1,152-point k-mesh for the density of states): 2.5 min on 16 vCPUs (Intel Xeon).", "Together these used 2.6 vCPU-hours."]}}